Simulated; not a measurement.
{"formula": "Ti2FeGa", "space_group": "P4/mmm", "property": "orbital make-up of the electronic states", "method": {"name": "r²SCAN, with Löwdin's projections of the states", "program": "our DFT code", "known_error": "In our tests on 61 crystals, our DFT code and VASP agreed within 0.05 eV on a centre and 1 point on a share nine times in ten, but another choice of orbitals often changes a share by 10 to 60% of itself, and typically moves a centre by 0.1 eV, or by 0.3 for an early metal's d and 0.7 for a metal's p."}, "notes": ["Our DFT code projects the states on free atoms' orbitals, made orthogonal by Löwdin's method, and our own script averages over energy, so counts and shares are approximate.", "A shell's centre is the mean energy of the middle 80% of its filled states, over all its element's atoms, and its marks are the means around their 10% and 90% points. Its count includes its share of the bonds, so a formally empty shell has one too.", "Energies are from the Fermi level, and states are counted down to −12 eV, or −17 for Ti 3d, Ga 4s and Ga 4p. A shell may have gaps between its marks, so its centre is a mean and needn't be a level. Weight in a distant band can pull a mark far out, and the centre too.", "Densities of states are of both spins, and are converged to about 5%, except beside narrow peaks and in dips. Those at the Fermi level are averaged over about 0.1 eV, so beside a steep edge they take in its tail.", "The rest of the states lies in shells that aren't named, such as most elements' outer s, or in no orbital, as between the atoms. Most metals' empty p shells aren't projected on, so their neighbours' counts and shares take in part of that weight.", "The remaining notes are on the crystal's structure and ground state.", "r²SCAN puts the magnetic metals Cr, Fe and Co too low in energy beside many of their compounds, so one that has been made can seem unstable, most of all where that element is among its competing phases.", "r²SCAN can give a metal moments that are too large, or that the real one lacks, and can choose the wrong order."], "values": {"filled_shells": {"Ti 3d": {"electrons_per_atom": 2.9, "centre_eV": -2.06, "lower_mark_eV": -4.3, "upper_mark_eV": -0.5}, "Fe 3d": {"electrons_per_atom": 6.8, "centre_eV": -2.3, "lower_mark_eV": -3.7, "upper_mark_eV": -1.0}, "Ga 4s": {"electrons_per_atom": 1.2, "centre_eV": -7.12, "lower_mark_eV": -9.3, "upper_mark_eV": -3.6}, "Ga 4p": {"electrons_per_atom": 2.6, "centre_eV": -3.14, "lower_mark_eV": -6.8, "upper_mark_eV": -1.0}}, "states_at_the_fermi_level_per_eV_per_atom": 0.46, "mean_states_per_eV_per_atom_in_ranges_from_the_fermi_level": {"−1.5 to 0 eV": 0.76, "−0.3 to 0 eV": 0.38, "0 to 0.3 eV": 0.77, "0 to 1.5 eV": 1.12}, "shares_at_the_fermi_level_percent": {"Ti 3d": 68, "Fe 3d": 17, "Ga 4p": 7, "Ga 4s": 1, "the rest": 7}, "states_at_the_fermi_level_per_eV_per_atom_of_its_element": {"Ti 3d": 0.63, "Fe 3d": 0.31, "Ga 4s": 0.022, "Ga 4p": 0.12}}, "structure": {"cell": {"a": 3.1, "c": 6.088}, "sites": [["Ti", "2g", 0, 0, 0.2306], ["Fe", "1c", 0.5, 0.5, 0], ["Ga", "1d", 0.5, 0.5, 0.5]], "relaxed_in": "r²SCAN", "starting_structure": "a calculated one from the Alexandria database"}, "ground_state": {"method": "r²SCAN", "program": "our DFT code", "energy_above_hull_meV_per_atom": 31, "magnetic_order": "antiferromagnetic"}, "notes_on_the_results": {"notes": ["Within 1.5 eV of the Fermi level the density of states, per eV and atom and averaged over about 0.1 eV, is highest (1.43) at +1.05 eV. Within 1.5 eV of the Fermi level it is lowest (0.37) at −0.25 eV."]}, "run_times": {"this_property": ["Our DFT code, r²SCAN single point with density of states (8 atoms, 363 k-points, 2,646-point k-mesh for the density of states, spin-polarised): 31 s on 16 vCPUs (AMD EPYC)."]}}